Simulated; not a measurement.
{"formula": "ZrP2Se6", "space_group": "R3", "property": "Seebeck coefficient against doping and temperature", "of": {"carriers": "electrons"}, "method": {"name": "Boltzmann equation at a constant relaxation time, on HSE06's bands with spin–orbit coupling, as our own script fitted them to its levels and r²SCAN's", "program": "The DFT code and BoltzTraP2 26.3.1", "known_error": "In our only tests with gaps over 1 eV in r²SCAN, on three oxides and TiCoSb, whose gaps reach 2.2 eV, it fell short of all 14 measured coefficients, typically by a third."}, "notes": ["BoltzTraP2 interpolated the bands from 162 k-points that symmetry leaves distinct, and misses further points near the edges by about 1 meV.", "Each mass is that of one parabolic band with as many electrons and the same conductivity or Seebeck coefficient.", "The values without an axis are for grains of all orientations side by side.", "While one sign of carrier conducts, the coefficient depends on how the relaxation time changes with energy, and not on its length. The second set of values has scattering in proportion to the density of states, which in doped crystals missed measurements by more, nearly always falling short, and sometimes had the wrong sign.", "The highest power factor is sought among the dopings of 10¹⁷ to 10²¹ per cm³ that give the coefficient the carriers' own sign, and leave the Fermi level within 0.5 eV of the gap.", "Doping only moves the Fermi level in the static crystal's bands, which is crude at 10²¹ per cm³. Phonon drag and polarons are left out, and whether the crystal can be so doped or so heated isn't calculated.", "The remaining notes are on the crystal's structure and ground state.", "The gap in r²SCAN+rVV10 is typically 20 to 30% too narrow, by our tests."], "values": {"net_doping_per_cm3": [1e+18, 1e+19, 1e+20, 1e+21], "seebeck_coefficient_microvolt_per_K": {"300 K": [-648, -450, -259, -96], "600 K": [-728, -530, -332, -140], "900 K": [-759, -561, -362, -163]}, "seebeck_coefficient_with_scattering_by_density_of_states_microvolt_per_K": {"300 K": [-563, -366, -180, -64], "600 K": [-682, -484, -290, -126], "900 K": [-739, -541, -344, -160]}, "seebeck_coefficient_by_axis_microvolt_per_K": {"a": {"300 K": [-650, -452, -261, -98], "600 K": [-731, -533, -336, -143], "900 K": [-763, -564, -366, -168]}, "c": {"300 K": [-639, -441, -251, -88], "600 K": [-714, -515, -318, -121], "900 K": [-739, -540, -342, -139]}}, "conductivity_over_relaxation_time_1e18_per_ohm_m_s": {"300 K": [0.017, 0.17, 1.7, 13], "600 K": [0.013, 0.13, 1.3, 11], "900 K": [0.01, 0.1, 1.0, 9.1]}, "conductivity_over_relaxation_time_by_axis_1e18_per_ohm_m_s": {"a": {"300 K": [0.021, 0.21, 2.0, 16], "600 K": [0.016, 0.16, 1.6, 14], "900 K": [0.013, 0.13, 1.3, 12]}, "c": {"300 K": [0.01, 0.1, 0.95, 7.0], "600 K": [0.0067, 0.067, 0.66, 5.4], "900 K": [0.005, 0.05, 0.49, 4.2]}}, "fermi_level_above_the_conduction_band_bottom_eV": {"300 K": [-0.13, -0.07, 0.0, 0.09], "600 K": [-0.32, -0.2, -0.08, 0.06], "900 K": [-0.53, -0.35, -0.17, 0.03]}, "conductivity_mass_in_electron_masses": {"300 K": [1.6, 1.6, 1.7, 2.1], "600 K": [2.2, 2.2, 2.2, 2.6], "900 K": [2.7, 2.7, 2.7, 3.1]}, "seebeck_mass_in_electron_masses": {"300 K": [3.3, 3.3, 3.4, 3.4], "600 K": [3.1, 3.1, 3.1, 2.8], "900 K": [2.6, 2.6, 2.6, 2.3]}, "highest_power_factor_over_relaxation_time_1e10_W_per_m_K2_s": {"300 K": 15, "600 K": 23, "900 K": 25}, "doping_at_that_power_factor_per_cm3": {"300 K": 4e+20, "600 K": 6e+20, "900 K": 7e+20}, "seebeck_coefficient_at_that_power_factor_microvolt_per_K": {"300 K": -155, "600 K": -184, "900 K": -190}, "gap_of_these_bands_eV": 2.21}, "structure": {"cell": {"a": 6.484, "c": 20.136}, "sites": [["Zr", "3a", 0, 0, 0], ["P", "3a", 0, 0, 0.2771], ["P", "3a", 0, 0, 0.387], ["Se", "9b", 0.0028, 0.3598, 0.752], ["Se", "9b", 0.0066, 0.6397, 0.5794]], "relaxed_in": "r²SCAN+rVV10", "starting_structure": "a calculated one from the Alexandria database"}, "ground_state": {"method": "r²SCAN+rVV10", "program": "dft", "energy_above_hull_meV_per_atom": 0, "magnetic_order": "none"}, "notes_on_the_results": {"notes": ["The bands are r²SCAN's, corrected by a fit to HSE06's own levels at 34 k-points. Near the edges the fit misses a point that is left out of it by about 2 meV, on average.", "The bands have a gap of 2.21 eV, against a gap of 1.74 eV in r²SCAN with spin–orbit coupling.", "Within 0.3 eV of their bottom, the conduction bands have minima at a point near k = (0.53, −0.28, 0.01) (6 valleys, in one spin–orbit branch) and at a point near k = (0.28, 0.25, 0.03) (6 valleys, in one spin–orbit branch, 0.05 eV higher). Here k is in the reciprocal axes of the conventional cell. Valleys with a barrier of under 15 meV between them count as one. Where the coupling parts the spins, a valley that is named for a point may lie beside it."]}, "run_times": {"this_property": ["r²SCAN single point, 2 runs (9 atoms): 6 s (50 k-points) and 17 s (196 k-points) on 4 vCPUs (AMD EPYC).", "r²SCAN single point with band energies, 3 runs (9 atoms, 50 k-points): from 10 s (bands at 30 k-points) to 17 s (bands at 65 k-points) on 4 vCPUs (AMD EPYC), summing to 41 s.", "r²SCAN+SOC single point with band energies, 5 runs (9 atoms, 50 k-points): from 8 s (bands at 3 k-points) to 41 s (bands at 80 k-points) on 16 vCPUs (AMD EPYC), summing to 1.8 min.", "Gaussian-process model of a hybrid's correction to the bands, 3 runs: 2 s each on 4 vCPUs (AMD EPYC), summing to 6 s.", "HSE06+SOC single point with band energies, 2 runs (9 atoms, 16 k-points, light settings): 4.2 min (bands at 12 k-points) and 4.7 min (bands at 18 k-points) on 16 vCPUs (AMD EPYC).", "BoltzTraP2, band interpolation and Boltzmann transport (9 atoms, 18 bands, 162 irreducible k-points): 6 s on 4 vCPUs (AMD EPYC).", "BoltzTraP2, band interpolation and search for valleys (9 atoms, 18 bands, 162 irreducible k-points): 3 s on 4 vCPUs (AMD EPYC).", "Together these used 3.0 vCPU-hours."]}}